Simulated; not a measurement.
{"formula": "PbTiTeO6", "space_group": "P-31c", "property": "band gap", "method": {"name": "HSE06, without phonons or spin–orbit coupling, but for the values that name the coupling", "program": "dft", "known_error": "In our tests on 25 oxides of early transition metals to which it gave 2 to 4 eV, HSE06 missed the measured gap, mostly an edge of absorption, by 0.4 eV on average, and was usually too wide."}, "notes": ["The change that spin–orbit coupling makes to the gap is from HSE06 made self-consistent with it."], "structure": {"cell": {"a": 5.22, "c": 10.741}, "sites": [["Pb", "2b", 0, 0, 0], ["Ti", "2c", "1/3", "2/3", 0.25], ["Te", "2d", "2/3", "1/3", 0.25], ["O", "12i", 0.0056, 0.3872, 0.6494]], "relaxed_in": "r²SCAN", "starting_structure": "a calculated one from the Alexandria database"}, "values": {"band_gap_eV": 2.65, "gap_type": "direct", "valence_top_at": "Γ", "conduction_bottom_at": "Γ", "least_direct_gap_eV": 2.65, "band_gap_with_spin_orbit_eV": 2.61, "least_direct_gap_with_spin_orbit_eV": 2.61}, "ground_state": {"method": "r²SCAN", "program": "dft", "energy_above_hull_meV_per_atom": 0, "band_gap_eV": 1.73, "band_gap_with_spin_orbit_eV": 1.7, "magnetic_order": "none"}, "run_times": {"this_property": ["HSE06 single point with band energies (18 atoms, 48 k-points, bands at 2 k-points): 18 s on 16 vCPUs (AMD EPYC).", "HSE06 single point (18 atoms, 32 k-points): 13 s on 16 vCPUs (AMD EPYC).", "HSE06+SOC single point (18 atoms, 32 k-points): 93 s on 16 vCPUs (AMD EPYC).", "Together these used 33 vCPU-minutes."]}}